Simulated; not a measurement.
{"case": "Sb in place of N at the interface of Pt(311) on GaN(10-10)", "method": "The results below are calculated by density functional theory, and not measured. Each follows the name of its functional. The learned potential PET-MAD relaxed 84 starting structures. From its lowest and undistorted sites, r²SCAN in our DFT code (PAW, 500 eV, Gaussian smearing of 0.1 eV) relaxed 9 to 0.02 eV/Å on a shifted 4×3 k-mesh, and gave the listed sites' values on 7×5. The slab has a dipole correction. Its two ends are held, at the distance that PET-MAD's relaxation or else the clean cell gave, unless r²SCAN's stress across it was over 0.3 GPa and so reset that. HSE06, also in our DFT code, ran on the whole cell at r²SCAN's structures. Its value is its difference from r²SCAN on 4×3, added to r²SCAN's. Taking that on 2×2 instead moves the energies and shifts that are given by up to 0.06 eV. For 4 of HSE06's sites our DFT code warned that a state with a gap or unpaired electrons might lie lower, which wasn't pursued. Band edges are the bulk crystal's in the same functional, placed in the cell by the potential at its atoms. For the lower density, only each region's lowest site, and any undistorted rival of a distorted one, were relaxed again by r²SCAN in a wider cell, with spin where they had it and values on 3×3. The meshes leave a change of under about 0.03 eV between the densities unresolved. A site has spin only where a moment is given. Nothing has spin–orbit coupling.", "check_against_measurements": "Too few measurements were found to check this method on compounds: r²SCAN missed 5 measured shifts of the barrier, all but one by hydrogen at an unknown density, by 0.06 eV (root mean square), against 0.14 eV for guessing no change. At contacts on Si and Ge the same method failed its checks of both segregation energies and shifts. No measurement tested a segregation or partition energy at a contact on a compound, which site is lowest, the barriers themselves, or any value in HSE06 or at the lower density.", "numerical_checks": "In 24 cases at contacts, r²SCAN single points in VASP came within 0.08 eV of our DFT code's for one segregation energy each and any shift, and a finer k-mesh moved those by up to 0.04 eV. A longer search found no lower site for that energy but for a form of Se in Si that only a dense sheet can take. A slab thinner by a fifth moved four dopants' energies at one contact by up to 0.07 eV from the semiconductor's interior and 0.13 eV from the metal's.", "limits": "This is one ordered interface at 0 K, with one dopant atom in each cell. It has no steps, dislocations, vacancies, clusters or second phases, which can dominate a real sample, and nothing tests whether so much of the dopant would dissolve.", "interface": "Calculated figures here are r²SCAN's, unless another method is named. Pt (fcc, space group Fm-3m, with a = 3.94 Å before straining) is laid with its (311) face on GaN(10-10), and its [1 −2 −1] direction along the semiconductor's [1 −2 1 0]. The semiconductor has r²SCAN's own lattice, and the contact is strained to fit it, by −1.1% along that direction and −2.8% across it. That leaves it under a mean compression of 3.6 GPa, which a relaxed film lacks. That stress raises a dopant's energy inside the contact by about 0.11 eV for each 5 Å³ that it adds, and does the opposite for one that shrinks the crystal. This orientation was picked because it fits a small cell, and needn't be the one in which a real film grows. The GaN ends in a plane of 3 Ga and 3 N. The next plane has 1 Pt, and the one over it 4 Pt. At the interface, 1 Pt lies off the contact's own sites, and is counted with it. The bonds from the semiconductor to the contact, up to 1.2 times the sum of the covalent radii, are 4 Ga–Pt of 2.41 to 2.87 Å and 3 N–Pt of 2.08 to 2.10 Å. The contact lacks 1 Pt, whose site 2.3 Å over the boundary is empty. The slab has 23 Å of the semiconductor under 15 Å of the contact. The contact's far face is held on the strained crystal's sites, and is bare. Hydrogen closes every bond of the semiconductor's far face. The learned potential PET-MAD searched over where the contact begins and how the two lie, with single atoms of Pt added or removed, and r²SCAN relaxed 10 of its lowest structures. The lowest of those was taken. Short anneals with that potential then found no lower arrangement of the same atoms. The search may have missed a lower structure, and kept only abrupt ones, so any mixing or further reaction of the two crystals is left out. The structure wasn't compared with a measured one.", "definitions": "The segregation energy is that of the cell with Sb on the lowest site found at the interface, less that with it on the lowest found in one side's interior, both in place of N. It is negative where the dopant prefers the interface, which reaches from about 4.0 Å under the boundary to 4.1 Å over it. The boundary is the height at which GaN, below, meets Pt. The energies in sites count from that lowest site at the interface. Every cell is neutral and has one dopant, so in an interior too the dopants form a sheet. Its carriers can pass to the other side, 1 to 2 nm away, so that reference isn't a bulk crystal's at a set Fermi level. The shift is the doped cell's barrier for electrons less the clean cell's, from the electrostatic potential at the deep atoms of each side, so that it includes any band bending in the first 1 to 2 nm. The barrier for holes changes by as much the other way. A barrier lies between the Fermi level and a band edge of bulk GaN, and is negative where the Fermi level is in that band. It wasn't tried in place of Ga or Pt or as an interstitial, where it may lie lower.", "warnings": ["Some of these results are doubtful; see the notes after them."], "dopant_density_in_1e14_per_cm2": 2.02, "segregation_energy_eV": {"from the interior of GaN": {"r2SCAN": -6.4, "HSE06": -6.94}}, "electron_barrier_shift_eV": {"r2SCAN": -0.9, "HSE06": -1.06}, "lowest_site_at_the_interface": {"relaxed_in": "r2SCAN", "place": "the interface", "sort": "in place of N", "height_over_the_boundary_A": 0.3, "neighbours": "5 Pt at 2.54 to 2.79 Å and 3 Ga at 2.83 to 2.92 Å", "replaces_atom": 104, "moved_off_that_site_A": 1.3, "largest_move_of_another_atom_A": 1.6}, "barriers_eV": {"r2SCAN": {"clean": {"for electrons": 1.44, "for holes": 0.92}, "doped": {"for electrons": 0.54, "for holes": 1.82}}, "HSE06": {"clean": {"for electrons": 1.94, "for holes": 1.25}, "doped": {"for electrons": 0.88, "for holes": 2.31}}}, "at_a_lower_density_in_r2SCAN": {"dopant_density_in_1e14_per_cm2": 0.67, "segregation_energy_eV": {"from the interior of GaN": -6.3}, "electron_barrier_shift_eV": -0.36, "neighbours_at_the_interface": "5 Pt at 2.53 to 2.90 Å and 3 Ga at 2.90 to 2.93 Å"}, "sites": [{"relaxed_in": "r2SCAN", "place": "the interior of GaN", "sort": "in place of N", "height_over_the_boundary_A": -11.9, "neighbours": "4 Ga at 2.37 to 2.38 Å", "replaces_atom": 78, "counts_as_the_interface": false, "energy_eV": {"r2SCAN": 6.4, "HSE06": 6.94}, "raises_the_upper_ends_levels_against_the_lowers_by_eV": {"r2SCAN": 0.41}}, {"relaxed_in": "r2SCAN", "place": "the sixth atomic layer of GaN", "sort": "in place of N", "height_over_the_boundary_A": -7.5, "neighbours": "4 Ga at 2.37 to 2.38 Å", "replaces_atom": 64, "counts_as_the_interface": false, "energy_eV": {"r2SCAN": 6.39}, "raises_the_upper_ends_levels_against_the_lowers_by_eV": {"r2SCAN": 0.37}}, {"relaxed_in": "r2SCAN", "place": "the third atomic layer of GaN", "sort": "in place of N", "height_over_the_boundary_A": -2.7, "neighbours": "2 N at 2.07 to 2.22 Å and 3 Ga at 2.59 to 2.69 Å", "replaces_atom": 110, "moved_off_that_site_A": 1.0, "largest_move_of_another_atom_A": 2.0, "counts_as_the_interface": true, "energy_eV": {"r2SCAN": 4.38, "HSE06": 4.92}, "electron_barrier_shift_eV": {"r2SCAN": -1.07, "HSE06": -1.24}}, {"relaxed_in": "r2SCAN", "place": "the second atomic layer of GaN", "sort": "in place of N", "height_over_the_boundary_A": -1.4, "neighbours": "1 N at 2.16 Å and 4 Ga at 2.58 to 3.03 Å", "replaces_atom": 112, "moved_off_that_site_A": 1.0, "largest_move_of_another_atom_A": 1.8, "counts_as_the_interface": true, "energy_eV": {"r2SCAN": 3.09}, "electron_barrier_shift_eV": {"r2SCAN": -0.5}}, {"relaxed_in": "r2SCAN", "place": "the interface", "sort": "in place of N", "height_over_the_boundary_A": 0.3, "neighbours": "5 Pt at 2.54 to 2.79 Å and 3 Ga at 2.83 to 2.92 Å", "replaces_atom": 104, "moved_off_that_site_A": 1.3, "largest_move_of_another_atom_A": 1.6, "counts_as_the_interface": true, "energy_eV": {"r2SCAN": 0.0, "HSE06": 0.0}, "electron_barrier_shift_eV": {"r2SCAN": -0.9, "HSE06": -1.06}}, {"relaxed_in": "r2SCAN", "place": "the interface", "sort": "in place of N", "height_over_the_boundary_A": 1.3, "neighbours": "7 Pt at 2.60 to 2.88 Å", "replaces_atom": 114, "moved_off_that_site_A": 2.4, "largest_move_of_another_atom_A": 2.6, "counts_as_the_interface": true, "energy_eV": {"r2SCAN": 0.04, "HSE06": 0.08}, "electron_barrier_shift_eV": {"r2SCAN": -0.31, "HSE06": -0.39}}, {"relaxed_in": "r2SCAN", "place": "the interface", "sort": "in place of N", "height_over_the_boundary_A": 2.1, "neighbours": "7 Pt at 2.58 to 3.06 Å", "replaces_atom": 112, "moved_off_that_site_A": 4.1, "largest_move_of_another_atom_A": 1.7, "counts_as_the_interface": true, "energy_eV": {"r2SCAN": 1.23}, "electron_barrier_shift_eV": {"r2SCAN": -0.59}}], "change_in_an_electrons_potential_energy": {"about": "In r²SCAN, with the dopant on that lowest site: the median over the other atoms in slices of 4 Å, against the deep atoms of GaN.", "height_over_the_boundary_A": [-24, -22, -18, -14, -10, -6, -2, 2, 6, 10, 14], "eV": [0.01, 0.01, 0.0, -0.01, -0.01, -0.02, 0.04, 0.9, 0.89, 0.89, 0.9]}, "structures": {"about": "Cartesian positions in Å, both relaxed in r²SCAN. The doped one has the lowest site at the interface, and began from PET-MAD's relaxed structure. Atoms count from 1.", "cell": [[3.1829, 5.1839, 0.0], [-6.3657, 5.1839, 0.0], [0.0, 0.0, 54.2164]], "boundary_z": 32.01, "held_atoms": [1, 2, 3, 4, 17, 18, 19, 20, 33, 34, 35, 36, 49, 50, 51, 52, 53, 54, 141, 142, 149, 150, 157, 158, 165, 166], "clean": ["Ga 0.003 0.055 7.989", "N -3.180 8.450 8.123", "Ga -4.771 7.757 9.000", "N -4.771 5.823 8.976", "Ga -4.773 5.187 10.806", "N -1.590 8.416 10.818", "Ga -3.182 7.775 11.741", "N -3.182 5.823 11.734", "Ga -3.183 5.186 13.571", "N -3.183 3.232 13.575", "Ga -1.592 7.777 14.494", "N -1.592 5.824 14.492", "Ga -1.594 5.186 16.330", "N -1.594 3.233 16.331", "Ga -3.186 2.594 17.249", "N -0.002 5.825 17.249", "Ga 0.003 5.239 7.989", "N 0.003 3.266 8.123", "Ga -1.588 2.573 9.001", "N 1.595 5.823 8.976", "Ga 1.593 5.187 10.806", "N 1.593 3.232 10.818", "Ga 0.001 2.591 11.741", "N 0.001 0.639 11.734", "Ga -6.366 5.186 13.571", "N -3.183 8.416 13.575", "Ga -4.775 7.777 14.494", "N -4.775 5.824 14.492", "Ga -4.776 5.186 16.330", "N -1.594 8.417 16.331", "Ga -3.185 7.778 17.250", "N -3.185 5.825 17.249", "Ga -3.180 5.239 7.989", "N -3.180 3.266 8.123", "Ga -1.588 7.757 9.000", "N -1.588 5.823 8.976", "Ga -1.590 5.187 10.806", "N -1.590 3.232 10.818", "Ga -3.182 2.591 11.741", "N 0.001 5.823 11.734", "Ga 0.000 5.186 13.571", "N -0.001 3.233 13.575", "Ga -1.592 2.593 14.494", "N 1.591 5.824 14.492", "Ga 1.589 5.186 16.330", "N 1.589 3.233 16.331", "Ga -0.002 2.594 17.249", "N -0.002 0.641 17.249", "H 0.003 0.512 6.500", "H -3.180 8.093 7.168", "H 0.004 5.696 6.500", "H 0.003 2.909 7.168", "H -3.180 5.697 6.500", "H -3.180 2.909 7.168", "Ga -0.004 5.186 19.086", "N -0.004 3.233 19.086", "Ga -1.596 2.594 20.004", "N 1.587 5.825 20.005", "Ga 1.585 5.186 21.843", "N 1.585 3.233 21.843", "Ga -0.008 2.594 22.761", "N -0.009 0.641 22.765", "Ga 3.170 5.188 24.605", "N -3.191 8.418 24.598", "Ga -3.187 5.186 19.088", "N -3.187 3.233 19.087", "Ga -1.595 7.779 20.006", "N -1.595 5.826 20.006", "Ga -1.596 5.187 21.843", "N -1.597 3.234 21.841", "Ga -3.186 2.595 22.762", "N -0.005 5.826 22.762", "Ga -0.007 5.187 24.600", "N -0.011 3.234 24.596", "Ga -6.369 5.186 19.087", "N -3.187 8.417 19.087", "Ga -4.779 7.778 20.006", "N -4.778 5.825 20.008", "Ga -4.780 5.187 21.847", "N -1.596 8.418 21.845", "Ga -3.189 7.779 22.761", "N -3.186 5.826 22.764", "Ga -3.186 5.187 24.603", "N -3.184 3.234 24.599", "Ga 1.579 2.598 25.512", "N -4.782 5.829 25.510", "Ga -4.785 5.186 27.345", "N -1.593 8.418 27.337", "Ga -3.191 7.770 28.231", "N -3.190 5.826 28.246", "Ga -3.184 5.212 30.094", "N -3.186 3.259 30.089", "Ga -1.627 7.899 31.062", "N -1.657 5.940 31.061", "Ga -1.595 2.595 25.527", "N 1.576 5.827 25.530", "Ga 1.567 5.197 27.377", "N 1.577 3.245 27.344", "Ga 0.008 2.612 28.294", "N -0.010 0.662 28.254", "Ga -3.205 10.353 30.075", "N -3.207 8.422 30.034", "Ga -4.743 7.758 31.079", "N -4.803 5.825 30.945", "Ga -1.595 7.776 25.508", "N -1.592 5.822 25.527", "Ga -1.588 5.181 27.370", "N -1.593 3.229 27.372", "Ga -0.017 7.768 28.272", "N -0.019 5.814 28.350", "Ga -0.033 5.197 30.253", "N 0.025 3.252 30.167", "Ga -1.600 2.587 30.979", "N 1.622 5.834 31.016", "Pt 2.011 5.573 33.048", "Pt 0.577 2.207 34.222", "Pt 2.153 4.237 35.492", "Pt -5.792 6.114 36.656", "Pt -4.216 8.026 37.919", "Pt -1.785 3.054 33.333", "Pt -0.183 4.943 34.361", "Pt -1.847 1.635 35.580", "Pt -0.261 3.526 36.775", "Pt 1.338 5.441 37.948", "Pt -2.341 5.676 33.024", "Pt -1.047 7.704 34.253", "Pt -2.661 4.301 35.515", "Pt -1.091 6.170 36.737", "Pt -2.664 2.859 37.962", "Pt -4.751 4.704 32.700", "Pt -3.456 6.788 35.441", "Pt -1.843 8.773 36.655", "Pt -3.439 5.450 37.940", "Pt -3.514 8.194 33.199", "Pt -5.812 4.751 39.122", "Pt -4.232 6.637 40.386", "Pt -2.640 8.533 41.590", "Pt -4.232 5.237 42.849", "Pt -2.639 7.140 44.046", "Pt -4.255 3.844 45.312", "Pt -2.698 5.725 46.494", "Pt -1.103 7.622 47.716", "Pt -0.257 2.157 39.173", "Pt 1.342 4.051 40.374", "Pt -0.246 0.752 41.588", "Pt 1.346 2.649 42.826", "Pt -3.428 9.728 44.034", "Pt -5.047 6.437 45.300", "Pt -3.494 8.317 46.494", "Pt -5.081 5.030 47.716", "Pt -1.063 4.747 39.201", "Pt 0.533 6.641 40.410", "Pt -1.051 3.346 41.629", "Pt 0.549 5.241 42.846", "Pt -1.037 1.950 44.044", "Pt 0.526 3.844 45.300", "Pt 2.076 5.725 46.494", "Pt 0.489 2.438 47.716", "Pt -1.850 7.338 39.165", "Pt -3.448 4.044 40.408", "Pt -1.849 5.941 41.624", "Pt -0.257 7.830 42.865", "Pt -1.843 4.544 44.053", "Pt -0.274 6.433 45.310", "Pt -1.902 3.133 46.494", "Pt -0.307 5.030 47.716"], "doped": ["Ga 0.003 0.055 7.741", "N -3.180 8.450 7.875", "Ga -4.771 7.757 8.753", "N -4.771 5.823 8.728", "Ga -4.780 5.198 10.560", "N -1.599 8.427 10.569", "Ga -3.191 7.793 11.495", "N -3.190 5.840 11.486", "Ga -3.198 5.216 13.326", "N -3.200 3.263 13.328", "Ga -1.609 7.814 14.250", "N -1.608 5.860 14.246", "Ga -1.617 5.235 16.086", "N -1.618 3.281 16.085", "Ga -3.210 2.649 17.007", "N -0.026 5.879 17.003", "Ga 0.003 5.239 7.741", "N 0.003 3.266 7.875", "Ga -1.588 2.573 8.753", "N 1.595 5.823 8.728", "Ga 1.585 5.198 10.560", "N 1.584 3.244 10.570", "Ga -0.008 2.609 11.495", "N -0.007 0.656 11.486", "Ga -6.381 5.216 13.326", "N -3.200 8.446 13.328", "Ga -4.792 7.813 14.250", "N -4.791 5.860 14.246", "Ga -4.799 5.235 16.086", "N -1.618 8.465 16.085", "Ga -3.210 7.833 17.008", "N -3.209 5.879 17.004", "Ga -3.180 5.239 7.741", "N -3.180 3.266 7.875", "Ga -1.588 7.757 8.753", "N -1.588 5.823 8.728", "Ga -1.598 5.198 10.560", "N -1.599 3.244 10.570", "Ga -3.191 2.609 11.496", "N -0.007 5.840 11.486", "Ga -0.016 5.216 13.326", "N -0.017 3.262 13.328", "Ga -1.609 2.630 14.250", "N 1.575 5.860 14.245", "Ga 1.566 5.234 16.086", "N 1.565 3.281 16.085", "Ga -0.027 2.648 17.007", "N -0.026 0.695 17.004", "H 0.003 0.512 6.253", "H -3.180 8.093 6.920", "H 0.004 5.696 6.253", "H 0.003 2.909 6.920", "H -3.180 5.697 6.253", "H -3.180 2.909 6.920", "Ga -0.035 5.252 18.843", "N -0.036 3.299 18.842", "Ga -1.628 2.666 19.764", "N 1.555 5.897 19.762", "Ga 1.546 5.270 21.602", "N 1.544 3.316 21.602", "Ga -0.049 2.684 22.526", "N -0.047 0.731 22.518", "Ga 3.128 5.287 24.357", "N -3.237 8.517 24.356", "Ga -3.218 5.253 18.844", "N -3.219 3.299 18.843", "Ga -1.627 7.851 19.766", "N -1.626 5.898 19.761", "Ga -1.634 5.270 21.600", "N -1.637 3.317 21.600", "Ga -3.226 2.682 22.525", "N -0.045 5.913 22.522", "Ga -0.053 5.286 24.362", "N -0.060 3.334 24.365", "Ga -6.401 5.253 18.845", "N -3.219 8.483 18.844", "Ga -4.812 7.851 19.766", "N -4.810 5.897 19.762", "Ga -4.819 5.270 21.602", "N -1.635 8.500 21.603", "Ga -3.229 7.868 22.521", "N -3.226 5.914 22.514", "Ga -3.233 5.281 24.349", "N -3.231 3.329 24.363", "Ga 1.534 2.703 25.279", "N -4.822 5.932 25.257", "Ga -4.826 5.285 27.081", "N -1.654 8.518 27.102", "Ga -3.253 7.887 28.025", "N -3.265 5.926 28.041", "Ga -3.199 5.194 29.846", "N -3.318 3.284 29.927", "Ga -1.775 7.845 30.920", "N -1.720 5.914 30.787", "Ga -1.645 2.702 25.305", "N 1.537 5.934 25.279", "Ga 1.526 5.315 27.119", "N 1.533 3.366 27.107", "Ga -0.029 2.758 28.087", "N -0.027 0.811 27.971", "Ga -3.225 10.518 29.755", "N -3.231 8.603 29.792", "Ga -4.764 8.550 31.046", "Sb -4.875 5.932 32.115", "Ga -1.646 7.875 25.273", "N -1.649 5.921 25.280", "Ga -1.655 5.288 27.119", "N -1.658 3.339 27.162", "Ga -0.089 7.870 28.065", "N -0.075 5.926 28.043", "Ga -0.116 5.335 29.923", "N -0.033 3.378 29.951", "Ga -1.656 2.704 30.863", "N 1.565 5.942 30.644", "Pt 2.008 5.342 32.666", "Pt 0.639 2.116 34.272", "Pt 2.209 4.073 35.415", "Pt -5.754 5.964 36.731", "Pt -4.168 7.891 37.912", "Pt -1.737 2.798 33.223", "Pt -0.118 4.740 34.171", "Pt -1.783 1.425 35.514", "Pt -0.176 3.385 36.679", "Pt 1.388 5.293 37.953", "Pt -2.354 5.338 32.798", "Pt -0.917 7.292 34.175", "Pt -2.547 4.092 35.451", "Pt -0.989 5.975 36.701", "Pt -2.578 2.709 37.929", "Pt -4.952 4.641 34.305", "Pt -3.327 6.663 35.450", "Pt -1.771 8.564 36.722", "Pt -3.366 5.298 37.930", "Pt -3.240 7.975 32.944", "Pt -5.773 4.614 39.160", "Pt -4.194 6.528 40.377", "Pt -2.608 8.448 41.596", "Pt -4.210 5.178 42.839", "Pt -2.621 7.099 44.041", "Pt -4.247 3.826 45.303", "Pt -2.698 5.725 46.494", "Pt -1.103 7.622 47.716", "Pt -0.205 2.032 39.151", "Pt 1.371 3.934 40.385", "Pt -0.222 0.672 41.592", "Pt 1.366 2.582 42.836", "Pt -3.416 9.691 44.035", "Pt -5.041 6.416 45.303", "Pt -3.494 8.317 46.494", "Pt -5.081 5.030 47.716", "Pt -0.998 4.620 39.161", "Pt 0.577 6.531 40.399", "Pt -1.018 3.264 41.604", "Pt 0.567 5.173 42.845", "Pt -1.029 1.915 44.036", "Pt 0.533 3.823 45.302", "Pt 2.076 5.725 46.494", "Pt 0.489 2.438 47.716", "Pt -1.794 7.203 39.169", "Pt -3.395 3.938 40.382", "Pt -1.819 5.852 41.617", "Pt -0.229 7.771 42.842", "Pt -1.826 4.504 44.049", "Pt -0.265 6.418 45.303", "Pt -1.902 3.133 46.494", "Pt -0.307 5.030 47.716"]}, "notes_on_the_results": {"warnings": ["In r²SCAN a site at the interface is only 0.04 eV over the interface's lowest and gives a shift of −0.31 eV, so the shift hangs on which is taken.", "The cell is so narrow that on a main site, in r²SCAN, Sb presses one of its neighbours to 2.59 Å from one of its copy's, against 3.61 Å in the clean cell. So the results may be far from a lone dopant's."]}, "run_times": ["r²SCAN relaxation in our DFT code, 28 runs (166 atoms): 313 to 1,906 s each on 16 vCPUs (AMD EPYC).", "search of the dopant's sites with the learned potential PET-MAD (166 atoms): 429 s on 16 vCPUs (Intel Xeon).", "r²SCAN single point in our DFT code, 20 runs (166 atoms): 86 to 1,007 s each on 16 vCPUs (AMD EPYC).", "run in our DFT code that needed a larger machine (166 atoms): 1,237 s on 16 vCPUs (AMD EPYC).", "r²SCAN single point in our DFT code (166 atoms): 645 s on 32 vCPUs (AMD EPYC).", "HSE06 single point in our DFT code, 5 runs (166 atoms): 487 to 1,030 s each on 60 vCPUs (AMD EPYC, Intel Xeon).", "HSE06 single point in our DFT code, 5 runs (166 atoms): 207 to 279 s each on 32 vCPUs (AMD EPYC).", "r²SCAN relaxation in our DFT code, 4 runs (498 atoms): 1,087 to 2,287 s each on 60 vCPUs (Intel Xeon).", "r²SCAN single point in our DFT code, 3 runs (498 atoms): 662 to 1,439 s each on 60 vCPUs (Intel Xeon).", "r²SCAN band edges of a bulk crystal in our DFT code, 2 runs (4 atoms): 7 to 9 s each on 16 vCPUs (AMD EPYC).", "HSE06 band edges of a bulk crystal in our DFT code (4 atoms): 11 s on 16 vCPUs (AMD EPYC)."]}